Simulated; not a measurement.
{"formula": "NaGdSe2", "space_group": "R-3m", "property": "surface energy and band edges", "of": {"face": "(1 0 -1 4)", "termination": "NaGdSe2, with NaGdSe2 at 2.95 Å beneath it as cut"}, "method": {"name": "r²SCAN+rVV10 on a slab, with HSE06 for the band edges that are marked so", "program": "dft", "known_error": "Magnets with a gap are untested, and on ten faces of other crystals ionisation energies were on average 0.8 eV too low in r²SCAN and 0.4 eV off in HSE06, and up to 1.7 and 1.1 too low."}, "notes": ["The slab was started in the crystal's magnetic order, and no other was tried at the face.", "The moments are sizes, for each element's outermost atoms, however deep those lie. Each is within a sphere whose radius is about 0.4 of its atom's shortest bond, so a change in that bond at the face changes the value by that alone.", "The cut breaks 5.8 Gd–Se (2.89 Å) and 5.8 Na–Se (3.01 Å) bonds per nm², for the two new faces together.", "The slab's atoms weren't shaken in DFT, so any distortion that orders the orbitals at the face may have been missed. In our tests with a U on six faces whose ions have a choice of orbitals, shaking lowered two surface energies, by 12 and 23%.", "The slab is bare and stoichiometric. A learned potential (PET-OMat, with Tb for Gd) chose its cut and starting positions, from which r²SCAN+rVV10 relaxed it, with its middle held. A reconstruction may have been missed.", "The remaining notes are on the crystal's structure and ground state.", "The gap in r²SCAN+rVV10 is typically 20 to 30% too narrow, by our tests.", "r²SCAN+rVV10 can choose the wrong magnetic order, or give one to a crystal that really has none."], "values": {"surface_energy_J_per_m2": 0.55, "ionisation_energy_eV": 5.32, "electron_affinity_eV": 3.1, "ionisation_energy_hse06_eV": 5.56, "electron_affinity_hse06_eV": 2.91, "gap_at_face_eV": 2.22, "tensile_surface_stress_averaged_over_directions_N_per_m": 0.6, "outer_atoms_move_out_from_slab_middle_A": {"Se": 0.04, "Gd": -0.17, "Na": 0.0}, "moment_within_spheres_of_topmost_atoms_μB": {"Gd": 6.98}, "their_moment_within_spheres_in_the_crystal_μB": {"Gd": 6.99}}, "structure": {"cell": {"a": 4.155, "c": 20.582}, "sites": [["Na", "3a", 0, 0, 0], ["Gd", "3b", 0, 0, 0.5], ["Se", "6c", 0, 0, 0.2451]], "relaxed_in": "r²SCAN+rVV10", "starting_structure": "a calculated one from the Materials Project", "slab": {"atoms": 32, "thickness_A": 23.6, "surface_cell": {"a": 4.15, "b": 8.37, "gamma": 90.0}}}, "ground_state": {"method": "r²SCAN+rVV10", "program": "dft", "energy_above_hull_meV_per_atom": 0, "magnetic_order": "antiferromagnetic"}, "run_times": {"this_property": ["The learned potential PET-OMat, first guess at the structure, which DFT may not use (8 atoms): 12 s on 4 vCPUs (AMD EPYC).", "The learned potential PET-OMat, screening and relaxations of candidate slabs, 3 runs (at most 96 atoms): from 29 s (1 face) to 2.5 min (13 faces) on 16 vCPUs, summing to 3.7 min.", "r²SCAN+rVV10 relaxation in a fixed cell, 6 runs (spin-polarised, cell with vacuum): from 27 s (16 atoms, 12 k-points, 5 steps) to 83 s (40 atoms, 6 k-points, 5 steps) on 16 vCPUs (AMD EPYC), summing to 4.4 min.", "r²SCAN+rVV10 single point, 8 runs (spin-polarised, cell with vacuum): from 12 s (24 atoms, 6 k-points) to 59 s (40 atoms, 9 k-points) on 16 vCPUs (AMD EPYC), summing to 4.0 min.", "r²SCAN+rVV10 single point, 4 runs (spin-polarised): from 16 s (8 atoms, 60 k-points) to 47 s (16 atoms, 6 k-points, cell with vacuum) on 4 vCPUs (AMD EPYC), summing to 1.7 min.", "r²SCAN+rVV10 single point with band energies, 3 runs (spin-polarised, cell with vacuum): from 69 s (24 atoms, 15 k-points, bands at 26 k-points) to 2.5 min (40 atoms, 9 k-points, bands at 20 k-points) on 16 vCPUs (AMD EPYC), summing to 5.2 min.", "r²SCAN+rVV10 single point with band energies (8 atoms, 45 k-points, bands at 1 k-point, spin-polarised): 13 s on 4 vCPUs (AMD EPYC).", "HSE06 single point with band energies (8 atoms, 45 k-points, bands at 3 k-points, spin-polarised): 35 s on 16 vCPUs (AMD EPYC).", "PBEsol+U single point (8 atoms, 12 k-points, spin-polarised): 6 s on 4 vCPUs (AMD EPYC).", "HSE06 single point (8 atoms, 45 k-points, spin-polarised): 70 s on 16 vCPUs (AMD EPYC).", "HSE06 single point, 3 runs (spin-polarised, cell with vacuum): from 70 s (16 atoms, 6 k-points) to 1.9 min (24 atoms, 6 k-points) on 16 vCPUs (AMD EPYC), summing to 4.5 min.", "Together these used 6.4 vCPU-hours.", "These runs were for 3 cuts of its faces together."]}}